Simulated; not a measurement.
{"formula": "InO(OH)", "space_group": "Pmn2_1", "property": "Bader charges", "method": {"name": "r²SCAN, with Bader's analysis of the density", "program": "our DFT code", "known_error": "In our tests on over 100 crystals, our DFT code's and VASP's mean charges of an element differed by 0.01 e in the median, and by about 0.3 e at most, in perchlorates, where our DFT code's match a calculation with all the electrons."}, "notes": ["A Bader charge is not an oxidation state: in a salt it's usually smaller, and in an alloy it also counts how the atoms share the space.", "Our own script averages the atoms' charges, and gives any maximum of the density on a bond between two like atoms of a non-metal or metalloid to those atoms.", "The remaining notes are on the crystal's structure and ground state.", "The gap in r²SCAN is typically 20 to 30% too narrow, by our tests."], "values": {"mean_charges_e": {"In": 1.98, "O": -1.3, "H": 0.63}, "mean_basin_volumes_Å3": {"In": 11.8, "O": 13.5, "H": 1.3}}, "structure": {"cell": {"a": 3.294, "b": 4.604, "c": 5.294}, "sites": [["In", "2a", 0, 0.2261, 0], ["O", "2a", 0, 0.0217, 0.3614], ["O", "2a", 0, 0.4842, 0.6377], ["H", "2a", 0, 0.3065, 0.5227]], "relaxed_in": "r²SCAN", "starting_structure": "a measured one from the Crystallography Open Database"}, "ground_state": {"method": "r²SCAN", "program": "our DFT code", "energy_above_hull_meV_per_atom": 0, "magnetic_order": "none"}, "run_times": {"this_property": ["Our DFT code, r²SCAN single point with Bader charges (8 atoms, 480 k-points): 10 s on 4 vCPUs (AMD EPYC)."]}}